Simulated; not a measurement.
{"formula": "GaAl3P4", "space_group": "P-43m", "property": "a dopant's or impurity's charge states, levels and formation energy", "of": {"defect": "Sb on Ga's site"}, "series": ["Guests on Ga's site in GaAl3P4 (P-43m)", "Sb on Ga's site in different crystals"], "results": {"r²SCAN": {"method": {"name": "r²SCAN supercell at one k-point, searched from several starting structures in PBEsol, corrected for its size, and set against HSE06's band edges, with the energies of the states that are stable or nearly so from a larger supercell of 96 atoms", "program": "VASP 6.6.1 for the supercells and the alignment of the band edges, and our DFT code for the host's permittivities, gap in HSE06 and competing phases, with our own scripts for the search, the relaxations and the size correction", "known_error": "As it's run here, against 16 measured levels of s and p elements on a site (12 in Si or Ge), this method was 0.09 eV off on average, or 7% of the gap (34% at worst), where guessing mid-gap is 31% off. That passed our mark. It gave no value for 2 more. The tests of the method as it's run here weren't blind: the calculation, and our rules for which values count, were refined after results on those cases had been seen, though nothing was fitted to them. Formation energies were checked only for 8 interstitial 3d metals in Si, and were 0.43 eV (16%) from measured ones on average, and mostly too low.", "formation_energies": "They are VASP's, all raised by 0.01 eV, which is our DFT code's difference from it on single points at a charge of +1, each with its own elements. That is because VASP's PAW files here are lighter."}, "values": {"host_band_gap_in_HSE06_eV": 2.31, "stable_charges": [2, 1, 0], "transition_levels": [{"charges": "+2/+1", "above_valence_band_eV": 1.09, "below_conduction_band_eV": 1.22}, {"charges": "+1/0", "above_valence_band_eV": 1.56, "below_conduction_band_eV": 0.74}], "formation_energy_with_fermi_level_at_valence_band_top_eV": {"+2": -0.65, "+1": 0.44, "0": 2.0, "-1": 4.38, "-2": 6.94}, "formation_energy_with_fermi_level_in_mid_gap_eV": 1.59, "growth_for_these_energies": {"favours_the_defect": "most", "chemical_potentials_from_elements_at_0_K_eV": {"Sb": 0.0, "Ga": -1.05}, "in_equilibrium_with": ["elemental P", "elemental Sb", "solid GaP from the Materials Project"]}, "unpaired_electrons": {"+2": 0, "+1": 1, "0": 0}, "capture_of_a_carrier": {"charge_before": 2, "captures": "electron", "zero_phonon_line_eV": 1.22, "relaxation_energy_eV": 0.25, "mean_phonon_energy_meV": 41, "huang_rhys_factor": 6.2, "classical_barrier_to_nonradiative_capture_eV": 0.92, "emission_peak_if_radiative_eV": 0.97, "emission_width_at_300_K_eV": 0.3}}, "bader_charges": {"method": "Bader's partition of r²SCAN's density in our DFT code, on VASP's structures and spins, in units of e. They are usually much smaller than formal charges.", "by_the_cell's_charge": {"+2": {"guest": 0.88, "atom_that_it_replaces": 0.93, "nearest_neighbours": [{"element": "P", "count": 4, "mean_charge": -1.57, "in_the_perfect_crystal": -1.89}]}, "+1": {"guest": 0.81, "atom_that_it_replaces": 0.93, "nearest_neighbours": [{"element": "P", "count": 4, "mean_charge": -1.71, "in_the_perfect_crystal": -1.89}]}, "0": {"guest": 0.75, "atom_that_it_replaces": 0.93, "nearest_neighbours": [{"element": "P", "count": 4, "mean_charge": -1.84, "in_the_perfect_crystal": -1.89}]}}}, "second_code": {"method": "Our DFT code repeated the stable states in r²SCAN as single points on VASP's structures and spins, with its own PAW files and its own energies of the elements. It then searched each for a lower electronic state, with the spin free and the atoms held. The structures, the band edges, any change in a larger supercell and any hydrogen-like estimate are taken from the first calculation, so those aren't checked.", "levels_above_valence_band": {"(+2/+1)": {"VASP_eV": 1.09, "dft_eV": 1.1, "difference_as_percent_of_the_gap": 0.8}, "(+1/0)": {"VASP_eV": 1.56, "dft_eV": 1.57, "difference_as_percent_of_the_gap": 0.4}}, "formation_energy_from_the_elements_in_mid_gap": {"VASP_eV": 2.62, "dft_eV": 2.64, "difference_as_percent": 0.6}, "search_by_charge": {"+2": "It found no state more than 0.05 eV lower.", "+1": "It found no state more than 0.05 eV lower.", "0": "It found no state more than 0.05 eV lower."}}, "g0w0": {"method": "Our DFT code ran G₀W₀ from r²SCAN, without spin–orbit coupling, on the host's own cell, with a k-mesh of 3×3×3, and on the defect's closed shells, with the supercell's 48 sites and one k-point. A closed shell's quasiparticle gives the level with the atoms held, and our own code corrects that for the cell's size, taking its charge as a point. VASP's energy of the relaxation that follows is added where an electron leaves, and subtracted where one arrives. A level that takes several electrons at once is the mean of its steps. These levels weren't converged in the cell's size or checked against measurements, and a d or f level can depend strongly on the functional from which G₀W₀ starts.", "host's_gap_eV": 2.62, "levels": {"(+2/+1)": {"r²SCAN's_level_as_percent_of_HSE06's_gap": 47, "G₀W₀'s_level_above_its_valence_band_eV": 1.25, "as_percent_of_its_gap": 48, "steps": [{"from_charge": 2, "to_charge": 1, "G₀W₀'s_level_with_the_atoms_held_eV": 1.54, "r²SCAN's_relaxation_energy_eV": 0.25, "change_in_a_larger_supercell_eV": -0.04}]}, "(+1/0)": {"r²SCAN's_level_as_percent_of_HSE06's_gap": 68, "G₀W₀'s_level_above_its_valence_band_eV": 1.73, "as_percent_of_its_gap": 66, "steps": [{"from_charge": 0, "to_charge": 1, "G₀W₀'s_level_with_the_atoms_held_eV": 1.57, "r²SCAN's_relaxation_energy_eV": 0.2, "change_in_a_larger_supercell_eV": -0.04}]}}}}, "HSE06": {"method": {"name": "HSE06 supercell at one k-point, with the atoms relaxed from where r²SCAN left them after a search in PBEsol, and corrected for its size, with r²SCAN's changes of energy in a larger supercell of 96 atoms", "program": "Our DFT code, after the semilocal runs in VASP 6.6.1, with our own scripts for the search, the relaxations and the size correction", "known_error": "As it's run here, against 18 measured levels of s and p elements on a site (13 in Si or Ge), this method was 0.08 eV off on average, or 9% of the gap (36% at worst), and mostly too high, where guessing mid-gap is 32% off. That passed our mark. The tests of the method as it's run here weren't blind: the calculation, and our rules for which values count, were refined after results on those cases had been seen, though nothing was fitted to them."}, "values": {"host_band_gap_eV": 2.31, "stable_charges": [2, 1, 0], "transition_levels": [{"charges": "+2/+1", "above_valence_band_eV": 1.18, "below_conduction_band_eV": 1.13}, {"charges": "+1/0", "above_valence_band_eV": 1.59, "below_conduction_band_eV": 0.72}], "capture_of_a_carrier": {"charge_before": 1, "captures": "hole", "zero_phonon_line_eV": 1.18, "relaxation_energy_eV": 0.25, "mean_phonon_energy_meV": 41, "huang_rhys_factor": 6.1, "classical_barrier_to_nonradiative_capture_eV": 0.86, "emission_peak_if_radiative_eV": 0.93, "emission_width_at_300_K_eV": 0.29}}}, "DD-RSH-CAM": {"method": {"name": "DD-RSH-CAM supercell at one k-point, with the atoms relaxed from where r²SCAN left them after a search in PBEsol, and corrected for its size, with r²SCAN's changes of energy in a larger supercell of 96 atoms", "program": "Our DFT code, after the semilocal runs in VASP 6.6.1, with our own scripts for the search, the relaxations and the size correction", "known_error": "As it's run here, against 16 measured levels of s and p elements on a site (13 in Si or Ge), this method was 0.10 eV off on average, or 10% of the gap (42% at worst), and mostly too high, where guessing mid-gap is 31% off. That passed our mark. It gave no value for 2 more. The tests of the method as it's run here weren't blind: the calculation, and our rules for which values count, were refined after results on those cases had been seen, though nothing was fitted to them."}, "values": {"host_band_gap_eV": 2.46, "stable_charges": [2, 1, 0, -1], "transition_levels": [{"charges": "+2/+1", "above_valence_band_eV": 1.32, "below_conduction_band_eV": 1.14}, {"charges": "+1/0", "above_valence_band_eV": 1.72, "below_conduction_band_eV": 0.74}, {"charges": "0/-1", "above_valence_band_eV": 2.4, "below_conduction_band_eV": 0.07}]}}}, "formation_energy_from_the_elements_in_mid_gap": {"about": "The guest comes from its element at 0 K, and any atom that it replaces returns to its own, so no compound limits their chemical potentials. The Fermi level is in the middle of HSE06's gap, and each method has its own lowest charge there. The elements have r²SCAN's structures and magnetic orders in each method, but for weak moments and moves worth under 0.05 eV, and any change that r²SCAN found in a larger supercell is added in each. Unless it's noted otherwise, the r²SCAN and rev-vdW-DF2 values are VASP's, shifted by our DFT code's difference from it on single points in r²SCAN. The HSE06 value comes from the same code and supercells as its levels, with no dispersion forces. The rev-vdW-DF2 value comes from single points in VASP on r²SCAN's structures and spins, at each charge within 0.5 eV of the lowest in r²SCAN. HSE06's and rev-vdW-DF2's formation energies haven't been checked against measurements. The charge in mid-gap is +1 in r²SCAN, +2 in HSE06, +1 in rev-vdW-DF2.", "r²SCAN": {"program": "VASP, shifted towards our DFT code", "charge": 1, "energy_eV": 2.64}, "HSE06": {"program": "our DFT code", "charge": 2, "energy_eV": 2.68, "by_charge_with_fermi_level_at_valence_band_top_eV": {"+2": 0.38, "+1": 1.56, "0": 3.15}}, "rev-vdW-DF2": {"program": "VASP, shifted towards our DFT code", "charge": 1, "energy_eV": 2.49}, "agreement": {"on_the_sign": "they agree", "spread_eV": 0.19, "spread_as_percent_of_the_mean_size": 7}}, "explaining_quantities": {"about": "These are for the first supercell, and the charges that came out stable, except those whose energy is only an estimate. Each functional relaxes from the last one's structure, and stops once it's predicted to gain under 8 meV more (16 in r²SCAN, after its first step), so distances may be a few hundredths of an Å off its own minimum, or still the last one's. One k-point can split bonds that should be equal, by as much as 6% for a soft centre in a narrow gap, and so a splitting of that size doesn't show a real distortion. A guest's move off its site may be false too. Orbitals are Kohn–Sham ones at the supercell's one k-point, which misses the band edges, and count from that functional's own valence-band top with no correction for the cell's charge, so they aren't transition levels. The nearest atoms needn't all be bonded.", "host_band_edges_on_r²SCAN's_structure_with_the_mean_potentials_aligned": {"r²SCAN": {"valence_band_top_eV": 0.0, "conduction_band_bottom_eV": 1.94}, "HSE06": {"valence_band_top_eV": -0.29, "conduction_band_bottom_eV": 2.02}}, "host_static_permittivity_in_r²SCAN_principal_values": [10.0, 10.0, 10.0], "r²SCAN": {"moments_and_shares": "within VASP's atomic spheres", "nearest_atoms_of_the_replaced_atom_Å": {"P": [2.37, 2.37, 2.37, 2.37]}, "by_charge": {"+2": {"no_atom_moved_in_this_functional": true, "nearest_atoms_Å": {"P": [2.5, 2.5, 2.5, 2.5]}, "guest_off_its_site_Å": 0.0, "largest_move_of_a_host_atom_Å": 0.13, "the_cell's_moment_μB": 0, "highest_filled_orbital": {"eV": -0.65, "percent_on_the_guest": 0}, "lowest_empty_orbital": {"eV": 1.43, "percent_on_the_guest": 27}}, "+1": {"no_atom_moved_in_this_functional": true, "nearest_atoms_Å": {"P": [2.57, 2.57, 2.58, 2.58]}, "guest_off_its_site_Å": 0.01, "largest_move_of_a_host_atom_Å": 0.21, "the_cell's_moment_μB": 1, "moment_on_the_guest_μB": 0.1, "highest_filled_orbital": {"eV": 1.19, "percent_on_the_guest": 26}, "lowest_empty_orbital": {"eV": 1.6, "percent_on_the_guest": 26}}, "0": {"nearest_atoms_Å": {"P": [2.65, 2.66, 2.67, 2.68]}, "guest_off_its_site_Å": 0.04, "largest_move_of_a_host_atom_Å": 0.34, "the_cell's_moment_μB": 0, "highest_filled_orbital": {"eV": 1.34, "percent_on_the_guest": 24}, "lowest_empty_orbital": {"eV": 2.12, "percent_on_the_guest": 19}}}}, "HSE06": {"moments_and_shares": "Hirshfeld's and Voronoi's, in our DFT code", "nearest_atoms_of_the_replaced_atom_Å": {"P": [2.37, 2.37, 2.37, 2.37]}, "by_charge": {"+2": {"nearest_atoms_Å": {"P": [2.48, 2.48, 2.49, 2.49]}, "guest_off_its_site_Å": 0.0, "largest_move_of_a_host_atom_Å": 0.12, "the_cell's_moment_μB": 0, "highest_filled_orbital": {"eV": -0.69, "percent_on_the_guest": 0}, "lowest_empty_orbital": {"eV": 1.97, "percent_on_the_guest": 14}}, "+1": {"no_atom_moved_in_this_functional": true, "nearest_atoms_Å": {"P": [2.57, 2.57, 2.58, 2.58]}, "guest_off_its_site_Å": 0.01, "largest_move_of_a_host_atom_Å": 0.21, "the_cell's_moment_μB": 1, "moment_on_the_guest_μB": 0.11, "highest_filled_orbital": {"eV": 1.35, "percent_on_the_guest": 14}, "lowest_empty_orbital": {"eV": 2.04, "percent_on_the_guest": 13}}, "0": {"nearest_atoms_Å": {"P": [2.63, 2.63, 2.64, 2.65]}, "guest_off_its_site_Å": 0.03, "largest_move_of_a_host_atom_Å": 0.31, "the_cell's_moment_μB": 0, "highest_filled_orbital": {"eV": 1.52, "percent_on_the_guest": 13}, "lowest_empty_orbital": {"eV": 2.51, "percent_on_the_guest": 10}}}}, "DD-RSH-CAM": {"moments_and_shares": "Hirshfeld's and Voronoi's, in our DFT code", "nearest_atoms_of_the_replaced_atom_Å": {"P": [2.38, 2.38, 2.38, 2.38]}, "by_charge": {"+2": {"nearest_atoms_Å": {"P": [2.48, 2.48, 2.48, 2.48]}, "guest_off_its_site_Å": 0.0, "largest_move_of_a_host_atom_Å": 0.1, "the_cell's_moment_μB": 0, "highest_filled_orbital": {"eV": -0.68, "percent_on_the_guest": 0}, "lowest_empty_orbital": {"eV": 2.21, "percent_on_the_guest": 13}}, "+1": {"nearest_atoms_Å": {"P": [2.56, 2.57, 2.57, 2.57]}, "guest_off_its_site_Å": 0.01, "largest_move_of_a_host_atom_Å": 0.19, "the_cell's_moment_μB": 1, "moment_on_the_guest_μB": 0.12, "highest_filled_orbital": {"eV": 1.42, "percent_on_the_guest": 14}, "lowest_empty_orbital": {"eV": 2.28, "percent_on_the_guest": 13}}, "0": {"nearest_atoms_Å": {"P": [2.63, 2.64, 2.65, 2.66]}, "guest_off_its_site_Å": 0.03, "largest_move_of_a_host_atom_Å": 0.31, "the_cell's_moment_μB": 0, "highest_filled_orbital": {"eV": 1.54, "percent_on_the_guest": 13}, "lowest_empty_orbital": {"eV": 2.69, "percent_on_the_guest": 10}}, "-1": {"nearest_atoms_Å": {"P": [2.58, 2.59, 2.64, 2.93]}, "guest_off_its_site_Å": 0.71, "largest_move_of_a_host_atom_Å": 0.4, "the_cell's_moment_μB": 1, "moment_on_the_guest_μB": 0.27, "highest_filled_orbital": {"eV": 1.75, "percent_on_the_guest": 22}, "lowest_empty_orbital": {"eV": 2.58, "percent_on_the_guest": 17}}}}}, "structure": {"host": {"relaxed_in": "r²SCAN", "relaxed_by": "our DFT code", "cell": {"a": 5.473}, "sites": [["Ga", "1a", 0, 0, 0], ["Al", "3c", 0, 0.5, 0.5], ["P", "4e", 0.2502, 0.2502, 0.2502]], "starting_structure": "an ordered model of a disordered alloy, made by putting other elements into a structure from the Materials Project or the Crystallography Open Database and relaxing it with the learned potential PET-OMat"}, "defect_in_r²SCAN": {"supercell_vectors_Å": [[-5.473, -5.473, 5.473], [-5.473, 5.473, 5.473], [-5.473, 0.0, -10.945]], "the_16_nearest_atoms_from_the_guest_by_charge_Å": {"+2": [["P", 1.45, 1.44, 1.44], ["P", -1.45, 1.44, -1.44], ["P", -1.45, -1.44, 1.45], ["P", 1.45, -1.44, -1.45], ["Al", 0.06, -2.77, 2.78], ["Al", -0.05, -2.77, -2.78], ["Al", -2.78, -2.77, -0.06], ["Al", 2.78, -2.77, 0.06], ["Al", -2.78, 0.05, 2.78], ["Al", 2.78, 0.05, -2.78], ["Al", -0.03, 2.78, 2.78], ["Al", 0.03, 2.78, -2.78], ["Al", -2.79, -0.05, -2.78], ["Al", 2.79, 2.78, -0.04], ["Al", -2.79, 2.78, 0.04], ["Al", 2.79, -0.05, 2.78]], "+1": [["P", -1.49, 1.49, -1.48], ["P", 1.48, 1.49, 1.48], ["P", -1.49, -1.49, 1.48], ["P", 1.48, -1.49, -1.49], ["Al", 0.03, -2.77, 2.78], ["Al", 2.78, 0.04, -2.77], ["Al", -2.78, 0.04, 2.77], ["Al", 2.78, -2.77, 0.03], ["Al", -0.04, -2.77, -2.79], ["Al", 2.78, -0.01, 2.78], ["Al", -2.79, -2.77, -0.04], ["Al", 0.02, 2.79, -2.78], ["Al", -2.79, -0.02, -2.78], ["Al", 2.78, 2.79, -0.02], ["Al", -0.02, 2.79, 2.78], ["Al", -2.79, 2.79, 0.02]], "0": [["P", -1.54, -1.52, 1.53], ["P", -1.57, 1.54, -1.5], ["P", 1.5, 1.55, 1.57], ["P", 1.53, -1.58, -1.54], ["Al", 2.76, 0.01, -2.75], ["Al", -0.03, 2.79, -2.76], ["Al", 2.75, 2.8, 0.02], ["Al", 2.76, -2.79, 0.02], ["Al", 2.75, 0.01, 2.81], ["Al", -0.04, -2.79, -2.77], ["Al", -0.02, -2.78, 2.8], ["Al", -2.81, 0.01, -2.77], ["Al", -2.81, 0.02, 2.78], ["Al", -2.81, -2.78, 0.01], ["Al", -0.04, 2.8, 2.81], ["Al", -2.82, 2.8, 0.03]]}}}, "notes": {"on all the methods": ["Charges from +2 to −2 were calculated, in a supercell of 48 atoms whose images lie 9.5 Å apart. There, at one mean-value k-point, away from Γ, VASP relaxed 59 defect structures with PBEsol, and then, with r²SCAN, the best at each charge that the defect held. A relaxation stops, often at its first step in the second functional, once it is predicted to gain under 4 meV more in the first or 8 meV in the second (16 after its first step), and that gain is counted. One that runs out of steps may have up to 50 meV left. The size correction (after Kumagai and Oba) uses a static permittivity of 10.0. Of the structures in PBEsol, 36 began from random distortions, at charges of +2, +1, 0, −1 and −2. Where PBEsol left other forms near the best there, the lowest few were relaxed in r²SCAN too. Last, five in PBEsol began from the best structure of a nearby charge. That stage found no clearly lower state that is counted.", "Only the nearest neighbours are listed, so longer bonds may be left out.", "Every value leaves out spin–orbit coupling, which in r²SCAN narrows the host's gap by 0.02 eV (1%).", "The host was relaxed with its symmetry kept. On a coarser k-mesh that both codes took, VASP's gap with the supercell's PAW files differs from our DFT code's in HSE06 by +0.003 eV (+0.1%), and in DD-RSH-CAM by +0.009 eV (+0.4%).", "DD-RSH-CAM's share of exact exchange comes from the electronic permittivity in r²SCAN, and wasn't made self-consistent. Fitted to the screening in the random-phase approximation on r²SCAN's bands, its inverse range is 1.24 Å⁻¹.", "The search can still miss a lower structure. In 91 settled defects of a random sample, twelve further random starting structures at each charge that they held lowered the least energy at some Fermi level by over 0.1 eV in 11, in r²SCAN's first supercell. The median of those falls was 0.4 eV (17% of the gap), and the largest 1.9 eV. Counting unstable charges too, 27 of 424 states fell by over 0.1 eV. This record's values include no such further random structures.", "To scale any error here, 0.1 eV is 4.3% of this crystal's gap in HSE06. The tests and other runs of ours that the methods' notes cite mostly used earlier builds of the programs."], "on r²SCAN": ["Aligned by the mean electrostatic potential, HSE06's valence-band top lies 0.29 eV below r²SCAN's, and its conduction-band bottom 0.08 eV above r²SCAN's, whose gap is 1.94 eV with the supercell's settings. Unless it is said below, a deep level stays put while those edges move, so its depth changes by that edge's shift.", "With r²SCAN, VASP also relaxed the states that are stable or nearly so in a larger supercell, of 96 atoms whose images lie 13.4 Å apart, and corrected them likewise. That changed their energies by −0.03 eV at +2, −0.07 eV at +1, −0.11 eV at 0 and −0.09 eV at −1. The results include those changes, while the structures and the relaxation that follows a capture are the first cell's. Any other charge takes the change of the nearest one that was repeated. Counting from the valence-band top, the first cell alone gave (+2/+1) at 1.13 eV; (+1/0) at 1.60 eV.", "No negative state was found to be stable in the gap (though the crossing (0/−1) lies only 0.07 eV inside the conduction band).", "At a charge of +2, it has 4 P at 2.50 Å, where Ga had 4 P at 2.37 Å. At a charge of +1, with one unpaired electron and 80% of the atoms' spin on one Sb and four P, it has 4 P at 2.57 Å, where Ga had 4 P at 2.37 Å. At a charge of 0, it has 4 P at 2.65 to 2.68 Å, where Ga had 4 P at 2.37 Å.", "At a charge of −2 it or the atoms near it can rearrange, but the best such structure that was found misses being stable by 0.33 eV where it comes nearest: it has 4 P at 2.62 to 3.14 Å, where Ga had 4 P at 2.37 Å, and lies 0.8 Å off the site.", "These energies put the crystal 3 meV per atom above its competing phases of other formulas, which is within the functional's error, so it is taken as level with them, which narrows the chemical potentials' range or fixes them.", "At a charge of +2 the defect can capture an electron from the conduction-band bottom, which frees 1.22 eV. The atoms then move, by 1.1 amu^½ Å in mass-weighted distance, and give 0.25 eV to phonons, so the emission peaks at 0.97 eV. Of that relaxation, 0.05 eV is the correction for the cell's size, mostly for the ions' polarisation beyond it. The motion and its forces are only those within the cell. By the forces that set off that motion, the phonons' mean energy is 41 meV, and so the Huang–Rhys factor is 6.2. That makes the band 0.24 eV wide at half its height in the cold, and 0.30 eV at 300 K. The two states' parabolas cross 0.92 eV up, which is the classical barrier to capture without light. Any error in HSE06's gap passes into these energies. Stiff modes rule the phonons' mean energy, so the Huang–Rhys factor is a lower bound. In our tests of an earlier version of this method in GaN, emission peaks were 0.15 to 0.9 eV too low, or 4 to 26% of its gap.", "With the Fermi level less than 0.32 eV above the valence-band top its energy is below zero, so it would form until it had pushed the Fermi level back.", "The chemical potentials rest on energies at 0 K in r²SCAN, by our DFT code, of the elements, the host and any competing phases, each relaxed within its symmetry and searched for lower magnetic states in small cells. Those phases were picked from lists of known and predicted crystals by earlier calculations and learned potentials' estimates, so one may have been missed. Unmeasured cells that seem to be only the host with a little of the guest weren't counted."], "on HSE06": ["Our DFT code then relaxed the perfect cell and six of the defect's structures in HSE06, on the same lattice. The perfect cell's atoms hardly moved. The valence-band top and the gap of 2.31 eV are HSE06's by our DFT code for the crystal's own cell, whose atoms were relaxed likewise, but on a k-mesh and with its symmetry kept. That hardly changed the gap.", "At each structure's end our DFT code searched for a lower electronic state, with the net spin free. The atoms were held in that search, so it can miss a state that is lower only once they have moved. For the states that count it found none more than 0.03 eV lower.", "With r²SCAN, VASP also relaxed the states that are stable or nearly so in a larger supercell, of 96 atoms whose images lie 13.4 Å apart, and corrected them likewise. That changed their energies by −0.03 eV at +2, −0.07 eV at +1, −0.11 eV at 0 and −0.09 eV at −1. HSE06 wasn't run in that cell, and its energies at those charges are given the same changes. Any other charge takes the change of the nearest one that was repeated.", "As the Fermi level rises through the gap, the defect's charge goes from +2 to +1, then 0. (+2/+1) lies 1.18 eV above the valence-band top and 1.13 eV below the conduction-band bottom. (+1/0) lies 1.59 eV above the valence-band top and 0.72 eV below the conduction-band bottom. No negative state was found to be stable in the gap (though the crossing (0/−1) lies only 0.02 eV inside the conduction band).", "At a charge of +2, it has 4 P at 2.49 Å, where Ga had 4 P at 2.37 Å. At a charge of +1, with one unpaired electron and 66% of the atoms' spin on four P and one Sb, it has 4 P at 2.57 Å, where Ga had 4 P at 2.37 Å. At a charge of 0, it has 4 P at 2.63 to 2.65 Å, where Ga had 4 P at 2.37 Å.", "At a charge of −2 it can rearrange, but the best such structure that was found misses being stable by 0.25 eV where it comes nearest: it has 4 P at 2.61 to 3.13 Å, where Ga had 4 P at 2.37 Å, and lies 0.8 Å off the site.", "The defect's own relaxation in HSE06 gained 0.00 eV at +2, 0.00 eV at +1, 0.01 eV at 0, 0.01 eV at −1 and 0.01 eV at −2.", "At a charge of +1 the defect can capture a hole from the valence-band top, which frees 1.18 eV. The atoms then move, by 1.2 amu^½ Å in mass-weighted distance, and give 0.25 eV to phonons, so the emission peaks at 0.93 eV. Of that relaxation, 0.05 eV is the correction for the cell's size, mostly for the ions' polarisation beyond it. The motion and its forces are only those within the cell. By the forces that set off that motion, the phonons' mean energy is 41 meV, and so the Huang–Rhys factor is 6.1. That makes the band 0.24 eV wide at half its height in the cold, and 0.29 eV at 300 K. The two states' parabolas cross 0.86 eV up, which is the classical barrier to capture without light. Any error in HSE06's gap passes into these energies. Stiff modes rule the phonons' mean energy, so the Huang–Rhys factor is a lower bound. This hybrid's light, as it's calculated here, wasn't checked against measurement."], "on DD-RSH-CAM": ["Our DFT code then relaxed the perfect cell and six of the defect's structures in DD-RSH-CAM, on the same lattice. The perfect cell's atoms moved by up to 0.01 Å, which gained 0.01 eV, and the defect's structures were given the same moves beforehand. The valence-band top and the gap of 2.46 eV are DD-RSH-CAM's by our DFT code for the crystal's own cell, whose atoms were relaxed likewise, but on a k-mesh and with its symmetry kept. That widened the gap by 0.01 eV. DD-RSH-CAM's share of exact exchange falls from 100% at short range to 13% at long range, which is the inverse of the crystal's electronic permittivity, and is half way between at 0.4 Å.", "At each structure's end our DFT code searched for a lower electronic state, with the net spin free. The atoms were held in that search, so it can miss a state that is lower only once they have moved. For the states that count it found none more than 0.03 eV lower.", "With r²SCAN, VASP also relaxed the states that are stable or nearly so in a larger supercell, of 96 atoms whose images lie 13.4 Å apart, and corrected them likewise. That changed their energies by −0.03 eV at +2, −0.07 eV at +1, −0.11 eV at 0 and −0.09 eV at −1. DD-RSH-CAM wasn't run in that cell, and its energies at those charges are given the same changes. Any other charge takes the change of the nearest one that was repeated.", "That puts (+2/+1) 1.22 eV and (+1/0) 0.74 eV below HSE06's conduction-band bottom.", "At a charge of +2, it has 4 P at 2.48 Å, where Ga had 4 P at 2.38 Å. At a charge of +1, with one unpaired electron and 65% of the atoms' spin on four P and one Sb, it has 4 P at 2.57 Å, where Ga had 4 P at 2.38 Å. At a charge of 0, it has 4 P at 2.63 to 2.66 Å, where Ga had 4 P at 2.38 Å. At a charge of −1, with one unpaired electron and 39% of the atoms' spin on one Sb and one P, it has 4 P at 2.58 to 2.93 Å, where Ga had 4 P at 2.38 Å, and lies 0.7 Å off the site.", "The defect's own relaxation in DD-RSH-CAM gained 0.01 eV at +2, 0.00 eV at +1, 0.02 eV at 0, 0.04 eV at −1 and 0.01 eV at −2.", "Of that relaxation, 0.05 eV is the correction for the cell's size, mostly for the ions' polarisation beyond it. The motion and its forces are only those within the cell. By the forces that set off that motion, the phonons' mean energy is 42 meV, and so the Huang–Rhys factor is 5.4. That makes the band 0.23 eV wide at half its height in the cold, and 0.28 eV at 300 K. The two states' parabolas cross 1.3 eV up, which is the classical barrier to capture without light. Any error in DD-RSH-CAM's gap passes into these energies. Stiff modes rule the phonons' mean energy, so the Huang–Rhys factor is a lower bound. This hybrid's light, as it's calculated here, wasn't checked against measurement.", "The level (0/−1) lies so near the conduction-band bottom that the charge −1 may not be stable."]}, "run_times": ["HSE06 single point, with a search for lower states, in our DFT code, 2 runs (48 atoms): 30 to 61 s each on 8 vCPUs (AMD EPYC).", "HSE06 relaxation, with a search for lower states, in our DFT code, 7 runs (48 atoms): 26 to 249 s each on 8 vCPUs (AMD EPYC, Intel Xeon).", "HSE06 band edges of the host in our DFT code (8 atoms): 6 s on 16 vCPUs (AMD EPYC).", "HSE06 relaxation of the host's own cell in our DFT code (8 atoms): 13 s on 8 vCPUs (AMD EPYC).", "HSE06 band edges of the host in our DFT code (8 atoms): 11 s on 8 vCPUs (AMD EPYC).", "DD-RSH-CAM single point, with a search for lower states, in our DFT code, 2 runs (48 atoms): 70 to 119 s each on 8 vCPUs (AMD EPYC, Intel Xeon).", "DD-RSH-CAM relaxation, with a search for lower states, in our DFT code, 7 runs (48 atoms): 40 to 564 s each on 8 vCPUs (AMD EPYC, Intel Xeon).", "DD-RSH-CAM band edges of the host in our DFT code (8 atoms): 5 s on 16 vCPUs (AMD EPYC).", "DD-RSH-CAM relaxation of the host's own cell in our DFT code (8 atoms): 17 s on 8 vCPUs (AMD EPYC).", "DD-RSH-CAM band edges of the host in our DFT code (8 atoms): 25 s on 8 vCPUs (Intel Xeon).", "HSE06 single point of a reference in our DFT code, 2 runs (2 to 4 atoms): 18 to 23 s each on 8 vCPUs (AMD EPYC).", "r²SCAN single point, with a search for lower states, in our DFT code, 4 runs (48 atoms): 26 to 45 s each on 8 vCPUs (AMD EPYC, Intel Xeon).", "r²SCAN single point of a reference in our DFT code, 2 runs (2 to 4 atoms): 6 s each on 8 vCPUs (AMD EPYC, Intel Xeon).", "G₀W₀ of the host in our DFT code (8 atoms): 7 s on 16 vCPUs (AMD EPYC).", "G₀W₀ of a doped supercell in our DFT code, 2 runs (48 atoms): 28 to 30 s each on 16 vCPUs (AMD EPYC)."]}